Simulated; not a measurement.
{"property": "adsorption energy", "adsorbate": "NEt3", "adsorbate_name": "triethylamine", "adsorbate_formula": "C6H15N", "surface": "TiN(111), with a full layer of O in the places of the next N", "series": ["Adsorption of NEt3 on TiN(111), changing how the surface is ended"], "definition": "The energy of the slab with one adsorbate, less those of the relaxed clean slab and the free adsorbate, so that a negative one means binding. It has no zero-point, thermal or spin–orbit term.", "method": "Plane-wave PAW DFT, with a dipole correction and Gaussian smearing of 0.2 eV, extrapolated to none. r²SCAN+rVV10 relaxed the slabs at a cutoff of 570 eV with a shifted 2×2 mesh, and their energies are single points with a shifted 3×3 mesh. rev-vdW-DF2 and vdW-DF2 each relaxed the lowest structure and its references again, with no search of its own (so a looser form may be lower in it) and with the slab scaled to its own lattice, at 510 eV (570 for vdW-DF2). The free adsorbate is in a box, at Γ with 0.01 eV of smearing, relaxed from a conformer that the learned potential OrbMol chose. The DFT code's cutoffs are the middle of a smooth edge, and its single points have its search for lower electronic states. The slab's runs have no spin.", "slab": "The slab was cut from the bulk crystal, with 7 atomic layers, of which 4 are Ti. The lowest 3 are held at the bulk's places. A held layer of O covers its back. Its cell has 48 Ti, 36 N and 24 O, and one adsorbate on one side, which is 1.08 per nm².", "search": "The learned potential PET-MAD with D3 and another learned potential proposed poses from 240 starts and 48 further moves. DFT took a few steps in 10 trials, and went on to relax 5. The search was for the whole molecule, and didn't look for its reactions, whose products may lie much lower. Starts were put in contact, so a barrier may lie between the gas and a structure here.", "known_errors": "This sort of face wasn't checked against measurements. On others r²SCAN+rVV10 mostly bound small adsorbates too strongly, with mean errors of 23% for atoms, radicals and CO on bare metals, 31% for other molecules there and 41% on bare conducting compounds. Against the RPA on its own structures, on Cu, Ru, Mo and TiN, r²SCAN+rVV10 bound molecules more strongly by 0.42 eV on average (44%, in 38 cases), and atoms and radicals by 0.45 eV (12%, in 17). rev-vdW-DF2 did so by 21% and 13%. In 70 random cases, two searches that were at least as thorough as this one differed by over 0.05 eV in five (by up to 1.2 eV, or about 50%), and in a sixth only one of them found a minimum with the molecule whole. So a lower structure is missed in a few per cent or more. In 25 cases, 1.3 to 2 times the area moved the energy by 0.02 eV on average (1%), and 0.19 at most. On ten metallic faces two more held layers moved CO's and O's energies by 0.06 eV on average (2%), and by 0.13 at most.", "notes": ["The full, ordered layer is an idealised ending."], "adsorption_energy_eV": {"r²SCAN+rVV10": -1.28, "rev-vdW-DF2": -1.1, "vdW-DF2": -1.65}, "agreement": "The 3 functionals agree on the sign. They span 0.55 eV, or 43% of r²SCAN+rVV10's value.", "in_r²SCAN+rVV10": {"geometry": {"about": "A bond here is a distance within 0.4 Å of the sum of two covalent radii, or 0.3 Å with H.", "binding": "Its N is bonded to 1 Ti of the surface. Within the slab 3 Ti–N bonds opened.", "bonds_to_the_surface": {"adsorbate N (which had bonds to 3 C) to surface Ti (which had 3 N and 3 O among its neighbours)": {"ang": [2.14], "bond_index_ICOBI": [0.49]}}, "height_of_its_lowest_N_over_the_outermost_O_ang": 2.66, "its_most_changed_bonds_free_and_adsorbed_ang": {"C–N": [[1.461, 1.505], [1.461, 1.505], [1.462, 1.505]]}, "angles_free_and_adsorbed_deg": {"at its bonded N": [[111.1, 111.1, 111.1], [109.5, 109.5, 109.5]]}, "largest_move_in_the_slab_but_for_H_ang": {"Ti": 1.49}, "shortest_distance_to_its_periodic_images_ang": 4.41}, "parts_of_the_energy_eV": {"straining_the_slab": 1.46, "straining_the_adsorbate": 0.25, "between_its_periodic_images_without_the_slab": -0.01, "joining_the_two_in_those_shapes": -2.98}, "rVV10's_term_within_the_whole_eV": -0.46, "bader_charges_e": {"net_on_the_adsorbate's_atoms": 0.18, "at_its_closest_bonds_before_and_after": {"adsorbate N (which had bonds to 3 C)": [-1.02, -1.07], "surface Ti (which had 3 N and 3 O among its neighbours)": [2.09, 2.17]}}, "dipole_of_the_free_adsorbate_debye": 0.47, "work_function_clean_and_covered_eV": [5.64, 3.01], "d_band_centre_of_the_clean_site_from_the_fermi_level_eV": {"Ti": 0.69}, "other_relaxed_structures": [{"binding": "No atom of it is within bonding distance of the surface, and it has no ordinary hydrogen bond.", "energy_from_the_same_zero_eV": -0.63}], "structure": {"about": "In Å, from the slab's nearest atom, with z along the outward normal.", "cell_ang": [[10.347, 0.0, 0.0], [-5.174, 8.961, 0.0], [0.0, 0.0, 30.0]], "adsorbate": ["C 2.05 1.48 2.49", "C 0.55 1.30 2.64", "N 0.00 0.00 2.14", "C 0.85 -1.14 2.64", "C 0.25 -2.53 2.48", "C -1.41 -0.17 2.64", "C -2.32 1.04 2.48", "H 2.62 0.83 3.15", "H 2.29 2.52 2.74", "H 2.39 1.32 1.47", "H 0.28 1.37 3.70", "H 0.03 2.10 2.11", "H 1.04 -0.94 3.70", "H 1.80 -1.08 2.11", "H 1.03 -3.25 2.73", "H -0.06 -2.74 1.46", "H -0.59 -2.70 3.15", "H -1.34 -0.45 3.70", "H -1.84 -1.02 2.10", "H -3.33 0.73 2.73", "H -2.34 1.42 1.47", "H -2.04 1.85 3.15"], "nearest_atoms_of_the_slab": ["Ti 0.00 0.00 0.00", "O -0.88 -1.52 -0.42", "O -0.88 1.52 -0.41", "O 1.76 0.00 -0.41", "O 1.73 2.99 -0.54", "O 1.72 -2.99 -0.54", "O -3.45 0.00 -0.54", "O -3.45 2.99 -0.55", "O -0.87 -4.49 -0.55", "O 4.32 1.49 -0.55", "Ti -2.57 1.46 -1.59", "Ti 0.03 -2.96 -1.60", "Ti 2.56 1.50 -1.59", "O -3.46 -3.00 -0.55", "O -0.87 4.48 -0.56", "O 4.32 -1.49 -0.56", "Ti -2.58 -1.46 -1.59", "Ti 2.56 -1.50 -1.58", "Ti 0.03 2.96 -1.59", "N 0.88 1.53 -2.77", "N -1.77 0.00 -2.77", "N 0.89 -1.53 -2.77"]}}, "as_the_other_functionals_relaxed_it": {"rev-vdW-DF2": {"lattice_longer_by_percent": 0.1, "bond_from_its_N_to_Ti_ang": 2.16}, "vdW-DF2": {"lattice_longer_by_percent": 2.5, "bond_from_its_N_to_Ti_ang": 2.2}}, "orbital_levels_from_the_vacuum_eV": {"about": "An empty level within 1.2 eV of the vacuum is left out.", "r²SCAN+rVV10": {"free_adsorbate": {"highest_filled": -5.05}}}, "runs_below": "They are those on the slab with its adsorbate, and any that ran out of memory. The references' had like inputs, and are left out with their warnings. The first steps were stopped after six on purpose, which the DFT code can call a failure.", "run_times": ["relaxations with a learned potential, and not DFT (130 atoms): 45 s on one shared H100.", "search for poses with the learned potential PET-MAD-S 1.6.0 and D3 (130 atoms): 1,241 s on 16 vCPUs (AMD EPYC).", "r²SCAN+rVV10 first steps from several poses in the DFT code, 3 runs (130 atoms): 820 to 1,380 s each on 8 vCPUs (AMD EPYC, Intel Xeon).", "r²SCAN+rVV10 relaxation, 4 runs (130 atoms): 91 to 721 s each on 8 vCPUs (AMD EPYC).", "run in the DFT code that needed more memory, 2 runs: 558 to 1,175 s each on 8 vCPUs (AMD EPYC, Intel Xeon).", "r²SCAN+rVV10 single point (130 atoms): 1,541 s on 16 vCPUs (Intel Xeon).", "r²SCAN+rVV10 single point, 3 runs (130 atoms): 456 to 672 s each on 8 vCPUs (AMD EPYC, Intel Xeon).", "rev-vdW-DF2 relaxation (130 atoms): 736 s on 8 vCPUs (Intel Xeon).", "rev-vdW-DF2 single point (130 atoms): 135 s on 8 vCPUs (AMD EPYC).", "vdW-DF2 relaxation (130 atoms): 772 s on 8 vCPUs (AMD EPYC).", "vdW-DF2 single point (130 atoms): 177 s on 8 vCPUs (AMD EPYC)."]}